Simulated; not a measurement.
{"formula": "SrS3", "space_group": "Aea2", "property": "point defect", "of": {"defect": "As on S's site", "site": ["S", "4a", 0, 0, 0.4635]}, "method": {"name": "DD-RSH-CAM supercell at one k-point, with the atoms held where r²SCAN+rVV10 left them after a search in PBEsol, and corrected for its size", "program": "VASP 6.6.1, with our DFT code for the band gap and the permittivities, and pydefect 0.10.1 for the correction", "known_error": "Four deep acceptors' levels were 0.4 to 1.2 eV deeper than measured."}, "notes": ["VASP then ran DD-RSH-CAM on four of the defect's structures and on the perfect cell, with the atoms held. Those are the states that were stable in r²SCAN or might become so, and the hybrid hasn't tested any other charge. The valence-band top is the perfect cell's highest level, moved by r²SCAN's step from its k-point to the true top, and the gap of 2.7 eV is DD-RSH-CAM's by our DFT code. DD-RSH-CAM's share of exact exchange falls from 100% at short range to 20% at long range, which is the inverse of the crystal's electronic permittivity, and is half way between at 0.4 Å.", "Only the nearest neighbours are listed, so longer bonds may be left out.", "The remaining notes are on the crystal's structure and ground state.", "A real form can lie above another if it is made at high pressure or temperature. DFT can also misrank two forms, as r²SCAN puts rutile above anatase, and hcp Co above bcc.", "The gap in r²SCAN+rVV10 is typically 20 to 30% too narrow, by our tests."], "caution": "Some of these results are doubtful; see the notes after them.", "structure": {"cell": {"a": 6.825, "b": 8.121, "c": 7.088}, "sites": [["Sr", "4a", 0, 0, 0], ["S", "4a", 0, 0, 0.4635], ["S", "8b", 0.1394, 0.1673, 0.6405]], "relaxed_in": "r²SCAN+rVV10", "starting_structure": "a calculated one from the Materials Project"}, "values": {"host_band_gap_eV": 2.67, "stable_charges": [1, 0, -1], "transition_levels": [{"charges": "+1/0", "above_valence_band_eV": 0.17, "below_conduction_band_eV": 2.5}, {"charges": "0/-1", "above_valence_band_eV": 1.37, "below_conduction_band_eV": 1.3}]}, "ground_state": {"method": "r²SCAN+rVV10", "program": "our DFT code", "energy_above_hull_meV_per_atom": 22, "magnetic_order": "none"}, "notes_on_the_results": {"notes": ["Charges from +1 to −1 were calculated, in a supercell of 48 atoms whose images lie 10.6 Å apart. There, at one mean-value k-point, away from Γ, VASP relaxed ten defect structures with PBEsol, and then, with r²SCAN+rVV10, the best at each charge that the defect held. A relaxation stops, often at its first step in the second functional, once it is predicted to gain under 4 meV more in the first or 8 meV in the second, and that gain is counted. One that runs out of steps may have up to 50 meV left. The size correction (after Kumagai and Oba) uses a static permittivity of 8.0 to 15.8 by axis. Of two sites it is on the one that is lowest at a charge of −1, by 1.28 eV in PBEsol. Its other charges were started only there, and on another site its levels may differ.", "As the Fermi level rises through the gap, the defect's charge goes from +1 to 0, then −1. (+1/0) lies 0.17 eV above the valence-band top and 2.50 eV below the conduction-band bottom. (0/−1) lies 1.37 eV above the valence-band top and 1.30 eV below the conduction-band bottom.", "Counting from the valence-band top, the study from r²SCAN+rVV10's energies, in HSE06's gap of 2.0 eV, has (+1/0) at 0.15 eV; (0/−1) at 0.91 eV. That puts (+1/0) 1.87 eV and (0/−1) 1.12 eV below HSE06's conduction-band bottom. Not all of that study's levels are settled.", "At a charge of −1, it has 2 S at 2.27 Å, where S had 2 S at 2.08 Å. At a charge of 0, with one unpaired electron and 62% of the atoms' spin on one As, it has 2 S at 2.21 Å, where S had 2 S at 2.08 Å. At a charge of +1, it has 2 S at 2.19 Å, where S had 2 S at 2.08 Å.", "At a charge of +1, DD-RSH-CAM leaves a force of 1.2 eV/Å, net of any in the perfect cell, on an atom, so that state might gain up to some tenths of an eV by relaxing.", "The remaining notes are on the crystal's structure and ground state.", "Another structure of this formula, one built by analogy with a form of BaS₃, in space group P-42_1m, lies 10 meV per atom below the crystal."]}, "run_times": {"this_property": ["Our DFT code, r²SCAN DFPT permittivity and Born charges with their ground state (8 atoms, 128 k-points, further k-points of its own for the field's response): 29 s on 16 vCPUs (Intel Xeon).", "Our DFT code, RPA@r²SCAN dielectric matrix at one q-point with its ground state (8 atoms, 4 k-points, 819 empty bands, 150 eV screening cutoff): 13 s on 16 vCPUs (AMD EPYC).", "Our DFT code, DD-RSH-CAM single point (8 atoms, 108 k-points): 49 s on 16 vCPUs (AMD EPYC).", "Our DFT code, DD-RSH-CAM's screened stand-in single point with band energies (8 atoms, 108 k-points, bands at 2 k-points): 62 s on 16 vCPUs (AMD EPYC).", "Our DFT code, r²SCAN single point, 2 runs (8 atoms): 5 s (60 k-points) and 8 s (192 k-points) on 4 vCPUs.", "Our DFT code, r²SCAN single point with band energies (8 atoms, 60 k-points, bands at 79 k-points): 7 s on 16 vCPUs (Intel Xeon).", "Our DFT code, r²SCAN single point with band energies (8 atoms, 60 k-points, bands at 15 k-points): 7 s on 4 vCPUs (AMD EPYC 9R45).", "Our DFT code, HSE06 single point with band energies (8 atoms, 108 k-points, bands at 2 k-points): 58 s on 16 vCPUs (AMD EPYC).", "Our DFT code, r²SCAN single point with band energies (8 atoms, 108 k-points, bands at 4 k-points): 9 s on 4 vCPUs (AMD EPYC).", "Our DFT code, r²SCAN DFPT Γ-point phonons, permittivity and Born charges with their ground state (8 atoms, 128 k-points, further k-points of its own for the field's response): 31 s on 16 vCPUs (AMD EPYC).", "Our DFT code, r²SCAN DFPT Γ-point phonons with their ground state (8 atoms, 500 k-points): 40 s on 16 vCPUs (AMD EPYC).", "pydefect, finite-size charge corrections, 24 runs: 1 to 3 s each on 4 vCPUs, summing to 52 s.", "Its runs, timed or not, include those on the perfect crystal, and the semilocal search for the defect's structures."]}}